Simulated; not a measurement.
{"formula": "BaYBS4", "space_group": "P2_1/m", "property": "refractive index and optical absorption", "method": {"name": "r²SCAN by independent particles, moved to HSE06's gap, without excitons, local fields, phonons or spin–orbit coupling", "program": "dft", "known_error": "In our tests on 54 crystals with direct gaps over 1.2 eV, it missed the refractive index measured below the gap by 3% on average, while Abbe numbers were about a quarter too high, and absorption near the edge was often only half the measured."}, "notes": ["The onsets share the error of HSE06's gap. In our tests on 150 semiconductors to which it gave 1 to 4 eV, HSE06 missed the measured gap by 0.3 eV on average, and was up to about 1 eV too narrow in ionic ones.", "Coordinates of k are in the reciprocal axes of the conventional cell.", "The remaining notes are on the crystal's structure and ground state.", "The gap in r²SCAN is typically 20 to 30% too narrow, by our tests."], "structure": {"cell": {"a": 6.126, "b": 6.415, "c": 8.344, "beta": 108.53}, "sites": [["Ba", "2e", 0.2181, 0.25, 0.4262], ["Y", "2e", 0.2715, 0.25, 0.9491], ["B", "2e", 0.7096, 0.25, 0.8168], ["S", "2e", 0.8937, 0.25, 0.0534], ["S", "2e", 0.8946, 0.25, 0.6628], ["S", "4f", 0.4916, 0.5098, 0.2249]], "relaxed_in": "r²SCAN", "starting_structure": "a calculated one from the Alexandria database"}, "values": {"refractive_index_at_long_wavelengths": 2.33, "electronic_permittivity": 5.44, "refractive_index_at_589_nm": 2.43, "refractive_index_at_589_nm_by_polarisation": {"at 51° from a": 2.41, "along b": 2.42, "at 32° from c": 2.47}, "birefringence_at_long_wavelengths": 0.058, "birefringence_at_589_nm": 0.068, "abbe_number": 18, "onset_of_direct_absorption_at_1_per_μm_eV": 3.41, "onset_above_band_gap_eV": 0.65, "onset_of_direct_absorption_at_10_per_μm_eV": 4.21, "direct_absorption_at_589_nm_per_μm": 0, "efficiency_of_an_ideal_solar_cell_0.5_μm_thick_by_direct_absorption_percent": 1.6}, "ground_state": {"method": "r²SCAN", "program": "dft", "energy_above_hull_meV_per_atom": 35, "magnetic_order": "none"}, "notes_on_the_results": {"notes": ["Every transition is moved up by 0.55 eV, which makes the least direct gap 2.97 eV, as in HSE06. The band gap in HSE06 is 2.76 eV, and without phonons nothing is absorbed between the two.", "The transition across r²SCAN's least direct gap, at a point near k = (0.33, 0, −0.06), is weak: its Kane energy 2|p|²/m is 0.06 eV, as a mean over polarisations. The first transition at that point whose mean Kane energy is 1 eV or more lies 1.43 eV higher.", "Direct absorption that is under 1 per μm, but can still matter in a thick piece, begins at the least direct gap of 2.97 eV.", "Some polarisation reaches 1 per μm at 3.35 eV, and at 3.82 eV all of them do, a spread of 0.47 eV. The first polarisation lies along b and the last nearly perpendicular to the bc plane, 90° apart.", "Up to 10 eV, the mean ε₂, smoothed, has a peak of 8.8 at 6.8 eV.", "Sunlight (AM1.5G) offers 3.4 mA/cm² above the band gap of 2.76 eV, of which a film 500 nm thick on a mirror, with no reflection at its front, absorbs 0.7 by direct transitions. With only the radiative loss of a perfect absorber with that gap, a film's efficiency would be 1.6%."]}, "run_times": {"this_property": ["HSE06 single point with band energies (14 atoms, 30 k-points, bands at 6 k-points): 21 s on 16 vCPUs (AMD EPYC).", "r²SCAN single point with independent-particle optics, 2 runs (14 atoms, 60 k-points): 32 s (1 k-point for the optics, 44 empty bands) and 11 min (79 empty bands) on 4 vCPUs (AMD EPYC).", "Together these used 52 vCPU-minutes."]}}